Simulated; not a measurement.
{"material": "amorphous SiO₂/largely crystalline HfO₂ with an oxide layer of 50% Mo and 50% Zr", "family": "dipole layers between amorphous silica and largely crystalline hafnia", "design": {"dopant": "Zr", "codopant": "Mo", "share": 50}, "added_cations_1e14_per_cm2": {"Mo": 3.63, "Zr": 3.63}, "method": "Learned potentials made this structure. NEP89 quenched the two films, and PET-MAD relaxed them, and then, with every mass set to 25 u, melted the middle of the stack at 5000 K, held it at 3200 K for 4.5 ps, cooled it to 1400 K in 9 ps and then to 100 K, and relaxed it. r²SCAN at 500 eV (PAW, Γ point, dipole correction) then relaxed it for up to 12 steps, towards 0.12 eV/Å. Atoms tagged 0 stayed where the potentials put them, and those tagged 2 moved as one body. The undoped stacks' and crystalline oxides' values were calculated beforehand in the DFT code, with the same PAW files. A threshold shift is the vacuum step of a blank, which is the same stack with a layer of HfO₂, less this stack's.", "check_against_measurements": "This method missed its check: for six elements, differences between mean shifts were 0.32 V off, where 0.25 was allowed and predicting no change gives 0.44. That supports a large change's direction, and not its size. The other quantities are unchecked. No measured shift was compared for Mo. No measured shift was compared for Zr.", "limits": "There is no silicon channel, gate metal or fixed charge, and the layer was put at the interface by hand. The potentials have no explicit long-range electrostatics. PET-MAD's energies favour large dipoles more than r²SCAN's do, so it probably exaggerates differences between layers. The slab's free faces can set its gap. The melt's height is fixed by an assumed volume for each oxide, which the added thickness mostly repeats.", "note": "This is one small glass. Its step scatters from glass to glass by 0.6 to 1.2 V, depending on the layer, so only the mean of many is a prediction. A state's shares are as the DFT code divides it among the atoms, and another division would give other shares.", "zero_of_the_shifts": "The blank only adds HfO₂ to HfO₂, which should shift nothing, yet its vacuum step lies 0.26 ± 0.05 V from that of the stack with no layer, for an unknown cause. So the zero of these shifts is unsure by about that much, and those from the blank were mostly more negative than the measured ones. This layer's mean shift is negative from the blank and positive from the stack with no layer, so the calculation doesn't show which way it moves a threshold.", "threshold_shift_of_all_cells_V": {"mean": -0.153, "standard_error": 0.071, "cells": 123, "mean_from_the_stack_with_no_layer": 0.115}, "r2SCAN": {"vacuum_step_hafnia_less_silica_eV": -1.346, "slab_gap_eV": 2.197, "highest_filled_state_shares": {"Si": 0.0, "O": 0.95, "Hf": 0.02, "Zr": 0.02, "Mo": 0.0}, "lowest_empty_state_shares": {"Si": 0.0, "O": 0.37, "Hf": 0.04, "Zr": 0.01, "Mo": 0.58}, "threshold_shift_V": -0.438, "largest_force_left_eV_per_angstrom": 0.558, "dopants": {"Mo": {"effective_coordination_number": 4.28, "oxygen_bond_angstrom": 1.805, "share_of_its_oxygens_on_Si": 0.26, "share_of_its_oxygens_on_Hf": 0.47}, "Zr": {"effective_coordination_number": 5.44, "oxygen_bond_angstrom": 2.098, "share_of_its_oxygens_on_Si": 0.1, "share_of_its_oxygens_on_Hf": 0.75}}, "Si_O_Si_bridges": 44, "oxygens_on_one_Si": 8, "O_O_bonds": 0}, "structure_from_the_learned_potentials": {"cell_angstrom": [10.5, 10.5, 30.0], "elements": "Si Si Si O O Si O Si O O O O O Si O Si O Si O O O Si O O Si O O O O O Si Si Si O Si Si O Si O O O O Si O Si O O O O O Si Si O O O Si Si O O O Si O O Si O O O O O O O O O O Hf O Hf Hf Hf O O Hf O O O O O O Hf Hf O Hf Hf O O Hf Hf O O Hf Hf Hf O O O Hf O Hf O Hf Hf O O O O O Hf O O Hf O O O O O O O O O O Hf O O O O O Hf O O Hf O O O Hf O Zr O O O O O O Zr O O O Mo Mo O O O O O Zr O Mo O O Zr O O Mo", "tags": "0111111110000101010111011111001000110011111001111100000000010000100101112111222211211221122121221212212121112212111211221111212112112221212222211111111111111111111111111111", "positions_angstrom": [[6.223, 4.49, 6.601], [5.982, 4.223, 9.686], [8.393, 2.551, 10.447], [3.623, 3.263, 12.816], [8.752, 7.878, 13.212], [1.132, 5.813, 10.766], [0.931, 5.025, 9.368], [9.305, 7.544, 11.724], [10.23, 6.176, 11.557], [4.187, 0.811, 5.95], [7.568, 8.087, 6.052], [6.368, 3.982, 8.129], [7.666, 4.291, 5.853], [4.987, 7.202, 12.464], [9.73, 7.758, 7.533], [5.494, 0.542, 11.704], [4.166, 2.169, 8.144], [6.813, 10.048, 16.433], [9.373, 4.705, 7.787], [8.707, 2.043, 11.968], [4.505, 10.196, 12.65], [3.092, 9.398, 12.712], [4.89, 8.663, 6.405], [10.434, 8.186, 18.541], [7.509, 7.955, 14.308], [6.508, 5.689, 9.969], [8.063, 7.533, 10.683], [6.795, 10.386, 10.906], [3.679, 10.112, 8.244], [10.27, 10.38, 7.261], [7.434, 0.081, 9.377], [9.988, 9.17, 8.274], [6.169, 7.696, 6.861], [6.127, 0.39, 8.426], [6.618, 7.275, 10.001], [3.751, 4.484, 11.721], [9.416, 6.224, 5.504], [9.2, 7.764, 5.998], [9.619, 3.497, 10.124], [2.196, 4.928, 11.6], [3.564, 7.866, 12.885], [10.335, 8.732, 11.261], [1.267, 8.703, 10.467], [8.571, 9.499, 8.952], [10.389, 3.931, 8.8], [5.423, 7.786, 10.984], [8.374, 1.398, 9.362], [6.913, 3.187, 10.533], [1.879, 7.212, 10.459], [8.445, 2.355, 14.707], [9.216, 4.729, 6.157], [3.746, 9.859, 6.624], [6.428, 7.874, 8.484], [5.076, 3.48, 5.995], [2.205, 9.547, 6.083], [0.645, 10.102, 5.927], [0.906, 2.618, 6.258], [0.977, 9.071, 8.895], [0.717, 1.18, 5.456], [4.474, 4.067, 10.308], [3.995, 2.358, 6.524], [5.842, 6.102, 6.563], [2.51, 2.918, 6.132], [4.596, 0.791, 8.907], [4.539, 1.055, 10.489], [0.59, 2.769, 7.878], [10.373, 3.712, 5.581], [2.286, 9.642, 11.309], [10.183, 8.895, 5.232], [6.548, 1.132, 16.265], [6.056, 1.646, 12.78], [4.684, 5.622, 12.375], [9.966, 4.444, 22.945], [1.416, 6.078, 17.201], [8.494, 4.497, 19.3], [10.247, 0.528, 15.31], [1.218, 0.309, 23.238], [6.466, 8.217, 24.335], [2.962, 2.971, 24.338], [6.466, 9.691, 22.946], [4.838, 0.41, 21.056], [9.85, 1.759, 20.662], [6.466, 1.719, 22.753], [1.23, 0.768, 20.994], [4.616, 5.711, 21.126], [4.714, 1.674, 24.71], [1.216, 1.679, 24.711], [1.334, 8.45, 20.753], [6.377, 1.844, 20.606], [9.966, 2.973, 24.338], [2.968, 9.694, 22.952], [5.52, 2.768, 16.779], [6.463, 2.97, 24.337], [10.464, 3.448, 19.929], [1.216, 6.927, 24.711], [9.969, 8.222, 24.34], [1.27, 9.659, 19.134], [2.966, 1.721, 22.752], [10.182, 5.7, 18.979], [4.716, 0.307, 23.237], [4.714, 5.556, 23.231], [6.304, 6.771, 20.463], [6.469, 6.968, 22.748], [4.731, 2.962, 21.098], [8.212, 1.674, 24.709], [10.165, 7.105, 20.531], [8.679, 3.254, 17.76], [3.161, 1.573, 20.647], [8.217, 6.924, 24.704], [1.215, 5.56, 23.235], [9.874, 6.714, 17.04], [1.212, 4.121, 24.764], [8.969, 8.757, 20.59], [8.077, 2.972, 20.625], [9.809, 5.069, 15.893], [4.715, 4.115, 24.759], [1.304, 4.399, 18.71], [2.925, 5.627, 19.235], [9.972, 1.723, 22.754], [2.967, 8.22, 24.338], [0.015, 8.23, 15.598], [2.948, 8.201, 18.677], [9.929, 0.356, 19.136], [6.72, 0.415, 19.137], [8.214, 4.117, 24.76], [6.822, 8.562, 19.591], [9.968, 9.694, 22.951], [3.112, 0.166, 19.167], [8.119, 9.64, 17.451], [6.465, 4.441, 22.946], [2.93, 7.118, 20.649], [8.158, 0.53, 21.083], [4.718, 6.922, 24.704], [2.965, 6.971, 22.751], [9.977, 6.973, 22.752], [6.484, 4.901, 19.542], [8.215, 5.556, 23.233], [2.726, 3.115, 19.489], [2.963, 4.443, 22.949], [8.216, 0.306, 23.238], [4.718, 9.364, 24.762], [8.215, 9.366, 24.763], [1.218, 9.369, 24.768], [4.521, 4.284, 19.549], [8.319, 6.033, 20.964], [6.364, 6.026, 16.79], [1.222, 5.88, 21.146], [1.133, 2.848, 14.509], [5.249, 6.933, 18.556], [6.194, 7.499, 13.468], [3.838, 2.393, 15.627], [7.224, 9.44, 14.948], [3.407, 6.527, 17.325], [7.328, 4.314, 13.12], [8.073, 6.215, 17.978], [4.644, 8.197, 20.788], [8.201, 9.817, 19.334], [0.879, 9.762, 15.418], [5.509, 9.419, 17.165], [2.848, 4.974, 15.026], [1.039, 3.174, 17.229], [4.757, 6.892, 15.962], [1.622, 9.982, 16.98], [4.789, 9.308, 19.062], [7.805, 7.008, 15.578], [2.797, 3.362, 14.52], [5.519, 2.562, 18.758], [6.578, 4.185, 15.997], [9.875, 3.192, 16.183], [2.133, 9.813, 13.973], [4.449, 4.617, 17.457], [7.553, 2.659, 13.267]]}, "structure_after_r2SCAN": {"cell_angstrom": [10.5, 10.5, 30.0], "elements": "Si Si Si O O Si O Si O O O O O Si O Si O Si O O O Si O O Si O O O O O Si Si Si O Si Si O Si O O O O Si O Si O O O O O Si Si O O O Si Si O O O Si O O Si O O O O O O O O O O Hf O Hf Hf Hf O O Hf O O O O O O Hf Hf O Hf Hf O O Hf Hf O O Hf Hf Hf O O O Hf O Hf O Hf Hf O O O O O Hf O O Hf O O O O O O O O O O Hf O O O O O Hf O O Hf O O O Hf O Zr O O O O O O Zr O O O Mo Mo O O O O O Zr O Mo O O Zr O O Mo", "tags": "0111111110000101010111011111001000110011111001111100000000010000100101112111222211211221122121221212212121112212111211221111212112112221212222211111111111111111111111111111", "positions_angstrom": [[6.223, 4.49, 6.601], [6.045, 4.211, 9.674], [8.408, 2.527, 10.483], [3.78, 3.042, 12.585], [8.998, 7.475, 13.096], [1.281, 5.723, 10.635], [1.066, 4.931, 9.255], [9.453, 7.377, 11.573], [10.348, 6.031, 11.336], [4.187, 0.811, 5.95], [7.568, 8.087, 6.052], [6.368, 3.982, 8.129], [7.666, 4.291, 5.853], [5.134, 7.03, 12.407], [9.73, 7.758, 7.533], [5.601, 0.584, 11.709], [4.166, 2.169, 8.144], [7.325, 9.392, 16.361], [9.373, 4.705, 7.787], [8.663, 1.918, 11.942], [4.624, 10.16, 12.622], [3.283, 9.27, 12.63], [4.89, 8.663, 6.405], [10.881, 7.516, 18.402], [7.779, 7.415, 14.161], [6.63, 5.654, 9.965], [8.18, 7.506, 10.588], [6.847, 10.38, 10.886], [3.679, 10.112, 8.244], [10.27, 10.38, 7.261], [7.455, 0.113, 9.36], [9.988, 9.17, 8.274], [6.169, 7.696, 6.861], [6.127, 0.39, 8.426], [6.71, 7.238, 9.962], [3.828, 4.378, 11.623], [9.416, 6.224, 5.504], [9.2, 7.764, 5.998], [9.619, 3.511, 10.13], [2.286, 4.848, 11.549], [3.764, 7.755, 12.898], [10.484, 8.598, 11.246], [1.381, 8.615, 10.41], [8.571, 9.499, 8.952], [10.389, 3.931, 8.8], [5.51, 7.703, 10.96], [8.382, 1.433, 9.317], [6.92, 3.166, 10.528], [2.015, 7.129, 10.321], [9.0, 1.986, 14.428], [9.216, 4.729, 6.157], [3.746, 9.859, 6.624], [6.428, 7.874, 8.484], [5.076, 3.48, 5.995], [2.205, 9.547, 6.083], [0.645, 10.102, 5.927], [0.906, 2.618, 6.258], [0.977, 9.071, 8.895], [0.717, 1.18, 5.456], [4.499, 4.082, 10.176], [3.995, 2.358, 6.524], [5.842, 6.102, 6.563], [2.51, 2.918, 6.132], [4.596, 0.791, 8.907], [4.599, 1.066, 10.495], [0.59, 2.769, 7.878], [10.373, 3.712, 5.581], [2.454, 9.5, 11.246], [10.183, 8.895, 5.232], [7.067, 0.468, 16.158], [6.188, 1.646, 12.807], [4.769, 5.462, 12.34], [10.578, 3.662, 22.657], [1.928, 5.549, 17.003], [9.072, 3.728, 18.999], [10.636, 0.134, 15.552], [1.829, -0.473, 22.95], [7.078, 7.435, 24.047], [3.574, 2.189, 24.049], [7.078, 8.909, 22.658], [5.416, -0.33, 20.769], [10.446, 1.014, 20.386], [7.077, 0.937, 22.464], [1.833, 0.008, 20.712], [5.192, 4.955, 20.835], [5.326, 0.892, 24.422], [1.827, 0.897, 24.422], [1.925, 7.684, 20.524], [6.963, 1.154, 20.319], [10.577, 2.191, 24.049], [3.579, 8.912, 22.663], [5.856, 1.975, 16.454], [7.074, 2.188, 24.049], [11.011, 2.687, 19.576], [1.827, 6.145, 24.423], [10.58, 7.44, 24.051], [1.851, 8.949, 18.96], [3.578, 0.939, 22.464], [10.706, 4.996, 18.706], [5.327, -0.475, 22.949], [5.325, 4.774, 22.942], [6.91, 5.973, 20.151], [7.08, 6.186, 22.46], [5.316, 2.237, 20.824], [8.823, 0.892, 24.42], [10.742, 6.356, 20.286], [9.127, 2.572, 17.405], [3.745, 0.895, 20.369], [8.828, 6.142, 24.416], [1.826, 4.779, 22.946], [10.391, 6.061, 16.811], [1.823, 3.339, 24.476], [9.495, 7.985, 20.488], [8.695, 2.192, 20.343], [10.326, 4.459, 15.656], [5.326, 3.334, 24.47], [1.86, 3.749, 18.467], [3.528, 4.918, 18.904], [10.583, 0.942, 22.466], [3.578, 7.438, 24.049], [0.317, 7.742, 15.449], [3.571, 7.512, 18.479], [10.51, -0.412, 18.914], [7.267, -0.378, 18.968], [8.826, 3.335, 24.472], [7.434, 7.735, 19.259], [10.58, 8.912, 22.662], [3.676, -0.511, 18.913], [8.665, 8.936, 17.278], [7.076, 3.659, 22.657], [3.543, 6.368, 20.373], [8.767, -0.222, 20.804], [5.329, 6.14, 24.416], [3.576, 6.189, 22.462], [10.588, 6.191, 22.463], [7.086, 4.021, 19.372], [8.826, 4.774, 22.945], [3.264, 2.447, 19.258], [3.574, 3.662, 22.66], [8.827, -0.476, 22.949], [5.329, 8.582, 24.474], [8.826, 8.584, 24.475], [1.83, 8.588, 24.479], [5.104, 3.558, 19.227], [8.912, 5.272, 20.686], [6.841, 5.177, 16.487], [1.828, 5.093, 20.817], [1.498, 2.303, 14.205], [5.84, 5.966, 18.278], [6.408, 7.195, 13.339], [4.198, 1.702, 15.286], [7.67, 8.855, 14.874], [3.944, 5.926, 17.086], [7.908, 4.261, 13.034], [8.562, 5.421, 17.68], [5.287, 7.432, 20.513], [8.798, 9.017, 19.176], [1.175, 9.285, 15.368], [6.007, 8.735, 17.045], [3.215, 4.383, 15.004], [1.638, 2.607, 16.924], [5.307, 6.163, 15.711], [2.121, 9.273, 16.823], [5.408, 8.746, 18.969], [8.083, 6.295, 15.277], [3.15, 2.834, 14.328], [5.948, 1.741, 18.462], [6.858, 3.276, 15.289], [10.421, 2.54, 15.898], [2.281, 9.613, 13.89], [5.095, 3.839, 17.127], [7.723, 2.636, 13.445]]}, "run_times": ["melt and quench of 2 cells with the learned potential PET-MAD, 64 runs (172 atoms): 2,144 to 6,633 s each on 4 vCPUs (AMD EPYC, Intel Xeon).", "r²SCAN relaxation, 127 runs (172 atoms): 118 to 975 s each on 16 vCPUs (AMD EPYC, Intel Xeon).", "HSE06 single point, 4 runs (172 atoms): 532 to 841 s each on 16 vCPUs (AMD EPYC)."]}